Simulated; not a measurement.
{"film": "amorphous In–Ga oxide (In:Ga = 1:1)", "defect": "none", "method": "Plane-wave PAW DFT in VASP 6.6.1, with the potentials In_d, Ga_d_GW, Zn, O and H, at 450 eV, in a periodic amorphous cell of about 72 metal atoms, made self-consistent at the one k-point (¼, ¼, ¼). Each run begins with a rough one in PBEsol, which in a charged cell gives a BRMIX warning, as it starts from neutral atoms. Every run is a single point at a structure that r²SCAN relaxed in our DFT code, in a cell that a learned potential had quenched. r²SCAN and LAK are meta-GGAs, and HSE06 is a screened hybrid. A shift is a core electron's binding energy, as XPS sees it, less its element's mean in the perfect cell. An initial-state shift has no hole, and is that of the depth of r²SCAN's 1s level, for the metals too. A shift with the hole comes from the cost in total energy of taking an electron from one atom's O 1s, In 3d, Ga 2p or Zn 2p shell and out of the cell, while the valence electrons relax, without spin, and the atoms and the other core electrons are held. That cost less the 1s level's depth is set against its mean over eight O, or two atoms of that metal, drawn at random from the perfect cell, and the difference is added to the initial-state shift. So a cell's drawn atoms of one element have the same mean shift in every method, and the methods' agreement on the metals is partly by construction. The crystals were relaxed in r²SCAN in VASP, and then run likewise. In, Ga and Zn count as bonded to O within 2.65, 2.35 and 2.5 Å, and to H within 2.45, 2.2 and 2.25, and H to O within 1.3.", "film's_making": "The film is modelled by 8 cubic, periodic and stoichiometric cells of 180 atoms, with no surface and no hydrogen of their own. A learned potential cooled each from a melt, at 10 K/ps from 1,900 to 700 K, at no pressure. r²SCAN relaxed the cells to zero pressure, though a cube keeps a shear stress of about 1 GPa, and aged them: it put a vacancy (neutral, and +2) or a proton at each O, or a hydride beside each metal atom, relaxed, undid that and relaxed again, and kept any form that was over 0.04 eV lower with no O–O or metal–metal bond. A wider search can still find lower ones. A sputtered or ALD film isn't made so, and its structure may differ.", "known_errors": "An initial-state shift can have the wrong sign beside a defect: in our first 450 or so defects, r²SCAN's hole added 0.4 to 1.0 eV at a hydroxyl, and took 0.3 to 1.0 eV from a metal with trapped electrons, 0.2 ± 0.1 from a hydride's metal and 0.1 ± 0.2 from an O beside a vacancy. Beside a charged defect that was alone, with no free carriers, the shifts would be roughly 0.2 eV higher for each positive charge and lower for each negative one, which can be 100% of them, and that isn't added. The few drawn atoms leave the zero of the shifts with a hole unsure by about 0.04 eV, or 8% of a shift of 0.5 eV. In five defects' cells, a cutoff of 600 eV or four k-points moved r²SCAN's shifts by at most 0.01 eV, or 2% of their mean size. Between gases, such shifts were within about 5% of those of PySCF with all electrons, though each metal had only two or three gases. No larger cell was tried, and no second code has repeated a film.", "lab_check": "Against hydroxyls' measured O 1s shifts in eight crystalline hydroxides and oxyhydroxides, r²SCAN's were 14% (0.16 eV) off on average, mostly too small, which passes our bar of 25%. LAK's and HSE06's were 12% off. In amorphous InGaZnO₄, ZnGa₂O₄ and ZnAl₂O₄, seven separations of O 1s from a metal's line, less the same in that metal's own oxide, were 92% (0.23 eV) off in r²SCAN, which misses that bar, though the sources themselves scatter by 0.1 to 0.3 eV. The shifts of metal–metal bonds in GaSe and InSe had the right sign and were 33% too small, but are too few for a test. No shift at a vacancy or a hydride was checked.", "series": "XPS shifts: perfect cells of amorphous In–Ga oxide (In:Ga = 1:1)", "cell": {"name": "cell 4", "atoms": "In36 Ga36 O108", "side_Å": 13.31, "film's_density_g/cm³": 6.02}, "atoms": [{"line": "In 3d of atom 23", "neighbours": "O at 2.00, 2.02, 2.10 and 2.14 Å; nearest metal In at 3.19 Å", "initial-state_shift_in_r²SCAN_eV": -0.49, "shift_with_the_hole_eV": {"r²SCAN": -0.44, "LAK": -0.48, "HSE06": -0.44}}, {"line": "In 3d of atom 31", "neighbours": "O at 2.11, 2.19, 2.22, 2.26, 2.28 and 2.44 Å; nearest metal Ga at 3.13 Å", "initial-state_shift_in_r²SCAN_eV": 0.56, "shift_with_the_hole_eV": {"r²SCAN": 0.51, "LAK": 0.55, "HSE06": 0.51}}, {"line": "Ga 2p of atom 62", "neighbours": "O at 1.82, 1.85, 1.86 and 1.90 Å; nearest metal In at 3.00 Å", "initial-state_shift_in_r²SCAN_eV": 0.3, "shift_with_the_hole_eV": {"r²SCAN": 0.3, "LAK": 0.3, "HSE06": 0.3}}, {"line": "Ga 2p of atom 69", "neighbours": "O at 1.83, 1.85, 1.86 and 1.87 Å; nearest metal Ga at 2.94 Å", "initial-state_shift_in_r²SCAN_eV": 0.21, "shift_with_the_hole_eV": {"r²SCAN": 0.21, "LAK": 0.21, "HSE06": 0.21}}, {"line": "O 1s of atom 93", "neighbours_(and_how_many_O_each_metal_has)": "Ga at 1.87 Å (4 O), Ga at 1.94 Å (5 O), In at 2.23 Å (7 O), In at 2.29 Å (6 O)", "initial-state_shift_in_r²SCAN_eV": 0.99, "shift_with_the_hole_eV": {"r²SCAN": 1.01, "LAK": 1.02, "HSE06": 1.04}}, {"line": "O 1s of atom 111", "neighbours_(and_how_many_O_each_metal_has)": "Ga at 1.89 Å (5 O), Ga at 1.92 Å (4 O), In at 2.26 Å (6 O), In at 2.26 Å (5 O)", "initial-state_shift_in_r²SCAN_eV": 0.8, "shift_with_the_hole_eV": {"r²SCAN": 0.8, "LAK": 0.81, "HSE06": 0.83}}, {"line": "O 1s of atom 114", "neighbours_(and_how_many_O_each_metal_has)": "Ga at 1.84 Å (4 O), Ga at 1.85 Å (4 O), In at 2.10 Å (6 O)", "initial-state_shift_in_r²SCAN_eV": 0.01, "shift_with_the_hole_eV": {"r²SCAN": 0.25, "LAK": 0.25, "HSE06": 0.25}}, {"line": "O 1s of atom 141", "neighbours_(and_how_many_O_each_metal_has)": "Ga at 1.80 Å (4 O), In at 2.14 Å (6 O), In at 2.22 Å (6 O)", "initial-state_shift_in_r²SCAN_eV": -0.63, "shift_with_the_hole_eV": {"r²SCAN": -0.62, "LAK": -0.64, "HSE06": -0.66}}, {"line": "O 1s of atom 144", "neighbours_(and_how_many_O_each_metal_has)": "Ga at 1.82 Å (4 O), In at 2.03 Å (6 O), In at 2.16 Å (6 O)", "initial-state_shift_in_r²SCAN_eV": -0.16, "shift_with_the_hole_eV": {"r²SCAN": -0.07, "LAK": -0.07, "HSE06": -0.08}}, {"line": "O 1s of atom 166", "neighbours_(and_how_many_O_each_metal_has)": "In at 2.18 Å (6 O), In at 2.21 Å (6 O), In at 2.28 Å (7 O), In at 2.30 Å (6 O)", "initial-state_shift_in_r²SCAN_eV": 0.17, "shift_with_the_hole_eV": {"r²SCAN": -0.16, "LAK": -0.14, "HSE06": -0.15}}, {"line": "O 1s of atom 173", "neighbours_(and_how_many_O_each_metal_has)": "Ga at 1.83 Å (5 O), In at 2.05 Å (5 O), In at 2.12 Å (5 O)", "initial-state_shift_in_r²SCAN_eV": -0.43, "shift_with_the_hole_eV": {"r²SCAN": -0.32, "LAK": -0.33, "HSE06": -0.32}}, {"line": "O 1s of atom 175", "neighbours_(and_how_many_O_each_metal_has)": "Ga at 1.89 Å (5 O), In at 2.13 Å (5 O), In at 2.14 Å (6 O)", "initial-state_shift_in_r²SCAN_eV": -0.7, "shift_with_the_hole_eV": {"r²SCAN": -0.83, "LAK": -0.84, "HSE06": -0.86}}], "initial-state_shifts_of_all_its_atoms_in_r²SCAN_eV": {"In": {"atoms": 36, "standard_deviation": 0.3, "least": -0.5, "most": 0.56, "mean_by_neighbours,_where_three_or_more_have_them": {"the 16 with 5 O": 0.03, "the 15 with 6 O": -0.05, "the 3 with 7 O": 0.24}}, "Ga": {"atoms": 36, "standard_deviation": 0.23, "least": -0.41, "most": 0.55, "mean_by_neighbours,_where_three_or_more_have_them": {"the 27 with 4 O": 0.03, "the 8 with 5 O": -0.11}}, "O": {"atoms": 108, "standard_deviation": 0.36, "least": -1.1, "most": 0.99, "mean_by_neighbours,_where_three_or_more_have_them": {"the 4 with Ga3": 0.24, "the 23 with In2Ga": -0.24, "the 8 with In2Ga2": 0.3, "the 6 with In3": -0.34, "the 14 with In3Ga": 0.15, "the 8 with In4": -0.01, "the 42 with InGa2": 0.07}}}, "mean_binding_energy_of_O_1s_less_a_metal_line's,_less_the_same_in_its_crystalline_oxide_eV": {"In 3d, against In₂O₃": {"r²SCAN": 0.1, "LAK": 0.11, "HSE06": 0.07}, "Ga 2p, against β-Ga₂O₃": {"r²SCAN": -0.27, "LAK": -0.25, "HSE06": -0.27}}, "mean_seconds_for_one_hole_on_16_vCPUs,_with_the_last_two_starting_from_r²SCAN's_orbitals": {"the start in PBEsol": 347, "r²SCAN": 475, "LAK": 548, "HSE06": 3193}, "run_times": ["r²SCAN ground state, with core levels and field gradients, in VASP (180 atoms): 800 s on 16 vCPUs (AMD EPYC).", "single points with a core hole in r²SCAN, then LAK, then HSE06, in VASP, 12 runs (180 atoms): 2,385 to 6,466 s each on 16 vCPUs (AMD EPYC, Intel Xeon).", "LAK ground state, with core levels and field gradients, in VASP (180 atoms): 837 s on 16 vCPUs (Intel Xeon).", "HSE06 ground state, with core levels and field gradients, in VASP (180 atoms): 4,308 s on 16 vCPUs (Intel Xeon)."]}